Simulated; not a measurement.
{"material": "amorphous Sb₁₃In₆Se₈₁", "nominal_atomic_percent": {"In": 6.0, "Sb": 13.0, "Se": 81.0}, "how_its_cells_were_made": "A learned potential (a NEP) cooled 6 melts of about 100 atoms (starting temperature 1200 K) at 0.7 to 2.1 K/ps, under 0.3 GPa, and another, PET-MAD, annealed them. VASP, in r²SCAN+rVV10 without spin, then relaxed each glass's atoms and volume at 0 K. The melts were cooled under a load, which was chosen to bring six trial glasses near their measured densities. So fast a quench leaves more disorder than a real glass has, and the composition may really crystallise or unmix.", "cell": "Number 5 of 6. One cell's values scatter about the glass's.", "atoms_in_the_cell": {"In": 6, "Sb": 14, "Se": 83}, "structure": {"method": "A learned potential's quench, last relaxed in r²SCAN+rVV10 by our DFT code.", "cubic_cell_side_angstrom": 14.605, "positions_angstrom": {"In": [[2.63, 5.9, 9.79], [7.51, 14.52, 10.42], [0.95, 9.92, 9.46], [12.5, 0.48, 3.37], [8.55, 11.23, 8.72], [5.05, 0.81, 7.49]], "Sb": [[4.53, 5.42, 12.92], [5.4, 3.03, 10.27], [12.08, 12.49, 10.51], [8.48, 7.96, 6.3], [10.86, 11.05, 5.09], [0.9, 14.24, 13.6], [5.56, 6.36, 4.68], [13.14, 3.75, 1.21], [4.51, 9.79, 3.4], [1.84, 2.61, 11.66], [11.19, 0.93, 12.5], [8.6, 2.69, 8.04], [2.37, 12.15, 5.5], [3.38, 8.55, 7.03]], "Se": [[4.98, 2.75, 3.84], [9.9, 3.98, 1.6], [3.8, 14.1, 4.46], [12.09, 10.85, 7.44], [3.0, 5.71, 7.03], [7.77, 9.6, 14.31], [3.28, 5.08, 1.47], [3.19, 8.55, 9.82], [13.05, 4.62, 13.29], [2.46, 9.8, 12.72], [8.45, 13.87, 7.98], [10.79, 0.11, 10.01], [8.89, 0.6, 13.71], [6.01, 10.78, 9.22], [7.99, 6.07, 13.98], [9.6, 12.53, 1.94], [13.33, 11.38, 3.37], [5.34, 5.82, 10.46], [1.88, 5.19, 12.3], [6.11, 11.96, 2.97], [4.9, 2.88, 12.96], [10.93, 4.5, 12.21], [13.67, 9.03, 11.03], [11.91, 12.72, 1.81], [6.0, 12.49, 0.73], [8.87, 13.52, 3.99], [0.96, 9.55, 6.87], [4.45, 14.3, 0.69], [12.2, 13.21, 13.03], [8.32, 10.58, 6.08], [1.2, 0.79, 1.33], [3.26, 7.66, 4.34], [6.86, 8.91, 12.29], [11.96, 5.44, 6.21], [4.93, 0.17, 10.01], [12.08, 1.45, 0.9], [6.65, 13.7, 6.39], [10.86, 9.13, 1.24], [4.64, 10.77, 6.12], [2.9, 1.0, 6.08], [13.92, 13.22, 4.74], [2.79, 3.14, 9.3], [0.17, 11.93, 14.53], [7.3, 2.6, 3.94], [5.27, 6.49, 1.63], [14.23, 7.71, 1.21], [9.06, 5.77, 2.81], [9.46, 8.4, 8.81], [1.02, 2.98, 0.5], [10.01, 11.01, 10.83], [8.18, 3.86, 14.46], [14.07, 6.71, 3.35], [8.3, 4.58, 4.77], [6.08, 7.29, 7.22], [14.16, 2.17, 8.44], [7.9, 13.34, 12.68], [11.36, 4.98, 8.46], [2.04, 10.81, 3.31], [9.02, 5.22, 8.4], [6.96, 8.34, 3.79], [14.1, 14.47, 8.08], [0.7, 5.56, 6.79], [10.05, 10.33, 14.01], [10.15, 0.81, 4.56], [6.12, 3.26, 7.44], [3.48, 13.83, 13.21], [14.6, 6.1, 8.93], [9.78, 6.47, 12.27], [13.91, 2.64, 10.72], [12.12, 7.33, 0.27], [13.4, 8.37, 4.85], [0.68, 8.26, 12.58], [1.68, 13.69, 8.62], [13.76, 2.58, 4.43], [1.46, 12.29, 10.5], [4.56, 8.59, 0.94], [5.9, 10.98, 11.53], [11.72, 8.64, 8.19], [11.03, 8.51, 4.5], [2.14, 10.73, 0.26], [8.31, 2.43, 10.63], [4.55, 3.13, 1.53], [11.63, 3.55, 4.86]]}}, "density": {"method": "The volume that VASP's r²SCAN+rVV10 gave after the learned potential's quench.", "known_error": "It was about 4% under the measured density in 32 chalcogenide glasses and films.", "g_per_cm3": 4.77}, "thermal_conductivity": {"method": "Calculated by the harmonic theory of Allen and Feldman, in r²SCAN+rVV10 without spin, by our plane-wave PAW DFT code. That relaxed the cell's atoms again at its volume, to 0.003 eV/Å, and found its force constants by perturbation theory, at 300 eV and Γ. They were interpolated to 4×4×4 wavevectors. The long-ranged forces of the Born charges are left out in this cell, where the filled and empty levels at that k-point, which may be a defect's, lie within 0.5 eV, and the levels there are smeared by 0.05 eV. A mode's diffusivity sums its couplings to the others by the heat flux, and we gave that sum's delta function a Gaussian's standard deviation of 0.33 meV, which is four spacings of the lower half of the modes. The modes have Bose–Einstein statistics, and the structure is frozen at every temperature. Anharmonicity, the long free paths of sound waves, any electrons' heat and a film's interfaces are left out.", "known_error": "It usually reads low, and it failed its check on changes. For about 35 chalcogenide glasses and films at room temperature, it gave a median of about 0.75 of the measured value, and 0.6 to 1.15 for eight in ten. Most bulk selenides read about 0.7, as did Ge₂Sb₂Te₅, the best-measured film, while one laboratory's films and two Te-rich glasses mostly read high. It followed the changes among bulk Ge–Ga–Se glasses, but among like tellurides it did worse than assuming none. Other temperatures are unchecked, and many such glasses soften or crystallise below 600 K.", "cautions": ["Some of these results are doubtful; see the notes after them."], "at_300_k_w_per_m_k": 0.133, "along_x_y_and_z_at_300_k_w_per_m_k": [0.117, 0.146, 0.135], "by_temperature_w_per_m_k": {"100 K": 0.124, "150 K": 0.129, "200 K": 0.131, "250 K": 0.132, "300 K": 0.133, "400 K": 0.133, "500 K": 0.134, "600 K": 0.134}, "notes_on_the_results": {"cautions": ["In this cell, some interpolated modes away from Γ are imaginary, and are left out."]}}, "notes_on_the_results": {"remarks": ["2 of the 6 melts showed Bragg peaks at first, and ended amorphous only when cooled again, faster."]}, "run_times": ["r²SCAN+rVV10 relaxation, perturbation theory and Allen–Feldman sums in our DFT code (103 atoms): 1,564 s on 16 vCPUs (AMD EPYC)."]}